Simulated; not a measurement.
{"formula": "BaAgP3O9", "space_group": "P2_12_12_1", "property": "effective masses", "method": {"name": "r²SCAN without spin–orbit coupling or phonons, as the bare bands' conductivity masses, averaged over each edge's carriers at 300 K", "program": "The DFT code and BoltzTraP2 26.3.1", "known_error": "We have no test on bands as narrow as its holes', whose masses depend strongly on the functional, and whose real carriers often hop as small polarons, while in our tests the electrons' masses of 12 semiconductors were 8% off HSE06's."}, "notes": ["A carrier's mass is the harmonic mean over directions.", "The distance to the next band is the least at one k-point, among the states within 0.1 eV of the edge.", "A density-of-states mass gives the effective density of states at 300 K, and can lie under the conductivity mass where a band isn't parabolic.", "Values are capped at 50 mₑ. A heavier mass is only rough, and the interpolation's noise can make it far too light.", "Coordinates of k are in the reciprocal axes of the conventional cell.", "The remaining notes are on the crystal's structure and ground state.", "r²SCAN puts Cu's and Ag's filled d levels too high, so such a compound's gap is typically 0.8 to 1.5 eV too narrow, and can close."], "values": {"electron_mass_mₑ": 0.56, "electron_masses_by_direction_mₑ": {"along a": 0.53, "along c": 0.57, "along b": 0.57}, "electron_density_of_states_mass_mₑ": 0.55, "effective_density_of_conduction_states_at_300_K_per_cm3": 1e+19, "conduction_bottom_at": "Γ", "distance_to_the_next_conduction_band_eV": 0.71, "hole_mass_mₑ": 36, "hole_masses_by_direction_mₑ": {"along c": 16, "along a": "over 50", "along b": "over 50"}, "hole_density_of_states_mass_mₑ": 20, "effective_density_of_valence_states_at_300_K_per_cm3": 2.3e+21, "valence_top_at": "near k = (0.32, 0, 0)", "distance_to_the_next_valence_band_eV": 0.0}, "structure": {"cell": {"a": 5.91, "b": 11.113, "c": 12.358}, "sites": [["Ag", "4a", 0.1029, 0.0166, 0.3665], ["Ba", "4a", 0.0958, 0.3904, 0.4187], ["P", "4a", 0.0896, 0.2956, 0.6854], ["P", "4a", 0.1055, 0.6537, 0.6432], ["P", "4a", 0.1113, 0.9138, 0.6317], ["O", "4a", -0.0075, 0.0627, 0.9308], ["O", "4a", 0.0139, 1.001, 0.5526], ["O", "4a", 0.0837, 0.1797, 0.763], ["O", "4a", 0.0766, 0.4021, 0.7732], ["O", "4a", 0.1062, 0.7815, 0.5806], ["O", "4a", 0.1154, 0.7979, 0.886], ["O", "4a", 0.1633, 0.0587, 0.1796], ["O", "4a", 0.1733, 0.3673, 0.1978], ["O", "4a", 0.1886, 0.6994, 0.1287]], "relaxed_in": "r²SCAN", "starting_structure": "a measured one from the Crystallography Open Database"}, "ground_state": {"method": "r²SCAN", "program": "dft", "energy_above_hull_meV_per_atom": 0, "magnetic_order": "none"}, "notes_on_the_results": {"notes": ["Holes, whose edge lies at a point near k = (0.32, 0, 0): 15.8 mₑ along c, 68 along a and 210 along b, with a harmonic mean of 36.3. Their density-of-states mass, with all bands and valleys, is 20.1 mₑ. At the edge's own wavevector, the next band lies 0.02 eV lower. Among the states within 0.1 eV of the edge, that vertical distance falls to zero."]}, "run_times": {"this_property": ["r²SCAN single point with band energies, 6 runs (56 atoms, 12 k-points): from 37 s (bands at 20 k-points) to 5.7 min (bands at 320 k-points) on 16 vCPUs (AMD EPYC), summing to 18 min.", "r²SCAN single point with band energies (56 atoms, 12 k-points, bands at 1 k-point): 52 s on 4 vCPUs (AMD EPYC).", "BoltzTraP2, band interpolation and Boltzmann transport (56 atoms, 8 bands, 223 irreducible k-points): 5 s on 4 vCPUs (Intel Xeon).", "Together these used 4.8 vCPU-hours."]}}